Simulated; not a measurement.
{"formula": "TaRu2Pt", "space_group": "P4/mmm", "property": "Bader charges", "method": {"name": "r²SCAN, with Bader's analysis of the density", "program": "our DFT code", "known_error": "In our tests on over 100 crystals, our DFT code's and VASP's mean charges of an element differed by 0.01 e in the median, and by about 0.3 e at most, in perchlorates, where our DFT code's match a calculation with all the electrons."}, "notes": ["A Bader charge is not an oxidation state: in a salt it's usually smaller, and in an alloy it also counts how the atoms share the space.", "Our own script averages the atoms' charges, and gives any maximum of the density on a bond between two like atoms of a non-metal or metalloid to those atoms.", "Electrons between the atoms, as in an electride, count as an atom's unless the density has a maximum there.", "The values leave out spin–orbit coupling."], "values": {"mean_charges_e": {"Ta": 1.58, "Ru": -0.28, "Pt": -1.02}, "mean_basin_volumes_Å3": {"Ta": 11.9, "Ru": 14.8, "Pt": 17.4}}, "structure": {"cell": {"a": 3.914, "c": 3.852}, "sites": [["Ta", "1a", 0, 0, 0], ["Ru", "2e", 0, 0.5, 0.5], ["Pt", "1c", 0.5, 0.5, 0]], "relaxed_in": "r²SCAN", "starting_structure": "a calculated one from the Alexandria database"}, "ground_state": {"method": "r²SCAN", "program": "our DFT code", "energy_above_hull_meV_per_atom": 0, "magnetic_order": "none"}, "run_times": {"this_property": ["Our DFT code, r²SCAN single point with Bader charges (4 atoms, 3,528 k-points): 18 s on 4 vCPUs (AMD EPYC)."]}}